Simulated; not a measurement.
{"formula": "RbGaTe", "space_group": "Cmcm", "property": "relaxed structure and formation energy", "method": {"name": "r²SCAN+rVV10", "program": "dft"}, "notes": ["A learned potential took the relaxation's first steps, and DFT finished it. No distortion of lower symmetry was looked for, except any that an order of spins or orbitals brings, so the crystal may be unstable against one.", "The values with spin–orbit coupling rest on a further run, with no atom moved. All the others leave it out.", "The hull is built from a list of measured and predicted phases of these elements, in the same method. Most of those were relaxed by a learned potential and then loosely by DFT, which in a few left the potential's cell as it was.", "The formation energy is relative to bcc Rb, α-Ga and trigonal Te.", "Our list of phases has no other structure of this formula, so none was compared."], "caution": "Some of these results are doubtful; see the notes after them.", "values": {"formation_energy_eV_per_atom": -0.721, "energy_above_hull_meV_per_atom": 99, "cohesive_energy_eV_per_atom": 2.84, "band_gap_eV": 0.0, "states_at_fermi_level_per_eV_per_atom": 0.05, "unenhanced_sommerfeld_coefficient_mJ_per_K2_per_mol_of_atoms": 0.12, "density_g_per_cm3": 4.59, "volume_Å3_per_atom": 34.14, "magnetic_order": "none", "formation_energy_with_spin_orbit_eV_per_atom": -0.717, "band_gap_with_spin_orbit_eV": 0.0, "states_at_fermi_level_with_spin_orbit_per_eV_per_atom": 0.05, "dimensions_of_bonding": 3, "is_polar": false, "nearest_neighbours_Å": {"Ga–Ga": 2.64, "Ga–Te": 2.82, "Rb–Te": 3.52}, "neighbours": {"Rb": "5 Te (4 at 3.52 and 1 at 3.80 Å) and 3 Ga (1 at 3.71 and 2 at 3.77 Å)", "Ga": "2 Ga at 2.64 Å and 2 Te at 2.82 Å", "Te": "2 Ga at 2.82 Å (105° apart) and 5 Rb (4 at 3.52 and 1 at 3.80 Å)"}, "lowest_mixture_of_other_formulas": [{"formula": "Rb3GaTe3", "space_group": "P2_1/c", "share_of_atoms": 0.778, "formation_energy_eV_per_atom": -1.054, "structure_is_by_analogy": true}, {"formula": "Ga", "share_of_atoms": 0.222}], "energy_above_that_mixture_meV_per_atom": 99}, "structure": {"cell": {"a": 4.453, "b": 18.472, "c": 4.981}, "sites": [["Rb", "4c", 0, 0.1772, 0.25], ["Ga", "4c", 0, 0.9764, 0.25], ["Te", "4c", 0, 0.3831, 0.25]], "relaxed_in": "r²SCAN+rVV10", "before_relaxation": {"source": "a calculated one from the Alexandria database", "space_group": "Cmcm", "cell": {"a": 4.472, "b": 18.868, "c": 5.248}, "sites": [["Rb", "4c", 0, 0.1742, 0.25], ["Ga", "4c", 0, 0.9754, 0.25], ["Te", "4c", 0, 0.381, 0.25]]}}, "notes_on_the_results": {"notes": ["The states at the Fermi level are averaged over about 0.1 eV. Its bands overlap so little that this average may be what gives it most of them, so they and the Sommerfeld coefficient are only rough.", "No moments survive from a start with parallel spins.", "It has no gap, as the valence and conduction bands overlap, by at least 0.12 eV.", "With spin–orbit coupling it has no gap, as the valence and conduction bands overlap by at least 0.10 eV. Without it there is none, as they overlap by at least 0.12 eV. The two overlaps come from different k-points, so a change in them needn't all be the coupling's.", "Its bands, in r²SCAN+rVV10, touch or overlap only slightly, and that functional can close a real gap."], "on_the_method": {"known_error": "On compounds with a large volume per atom in our tests, it missed measured formation enthalpies by 0.06 eV per atom and volumes by 1.7% on average. Its competing phases and elements may have used any of our builds. Put on one zero, their energies agreed within 0.13 meV per atom in nine of ten, but about one magnetic run in fifty ended in another state."}}, "run_times": {"relaxation_and_ground_state": ["The learned potential PET-MAD, first guess at the structure, which DFT may not use (6 atoms): 13 s on 4 vCPUs (Intel Xeon).", "r²SCAN+rVV10 single point, 5 runs (6 atoms): from 4 s (72 k-points, light settings) to 21 s (450 k-points) on 4 vCPUs (Intel Xeon), summing to 71 s.", "r²SCAN+rVV10 relaxation (6 atoms, 100 k-points, 5 steps): 29 s on 4 vCPUs (Intel Xeon).", "r²SCAN+rVV10 single point with band energies, 2 runs (6 atoms, 216 k-points): 7 s (bands at 214 k-points) and 23 s (bands at 672 k-points) on 16 vCPUs (Intel Xeon).", "r²SCAN+rVV10 single point with band energies (6 atoms, 216 k-points, bands at 24 k-points): 14 s on 4 vCPUs (Intel Xeon).", "r²SCAN+rVV10 single point with density of states (6 atoms, 100 k-points, 800-point k-mesh for the density of states): 15 s on 16 vCPUs (Intel Xeon).", "r²SCAN+rVV10+SOC single point with density of states (6 atoms, 100 k-points, 800-point k-mesh for the density of states): 5.5 min on 16 vCPUs (Intel Xeon).", "r²SCAN+rVV10+SOC single point with band energies (6 atoms, 100 k-points, bands at 12 k-points): 7 s on 16 vCPUs (Intel Xeon).", "Together these used 1.8 vCPU-hours."]}}